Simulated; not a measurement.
{"formula": "NiIr2Ge3", "space_group": "R-3c", "property": "electric field gradients and quadrupole couplings", "method": {"name": "r²SCAN", "program": "our DFT code", "known_error": "These runs use's own PAW data, which differ from the ground state's."}, "notes": ["The gradients are for atoms at rest. Vzz is the tensor's principal value of largest size. A coupling is the size of eQVzz/h, for the isotope's tabulated quadrupole moment Q (Stone, IAEA, INDC(NDS)-0833, 2021).", "Spin–orbit coupling is left out, which can move the gradients at and beside Ir. In our tests it moved some heavy elements' by next to nothing, and Bi's in Bi₂Se₃ by over half."], "caution": "Some of these results are doubtful; see the notes after them.", "values": {"sites": {"Ni": {"Vzz_1e21_V_per_m2": -5.24, "asymmetry": 0.0, "isotope": "61Ni", "quadrupole_coupling_size_MHz": 20.5, "highest_NQR_line_MHz": 10.3}, "Ir": {"Vzz_1e21_V_per_m2": -24.1, "asymmetry": 0.0, "Vzz_axis": "along c (along its bonds to Ir and Ni)", "isotope": "191Ir", "quadrupole_coupling_size_MHz": 475, "highest_NQR_line_MHz": 237}, "Ge": {"Vzz_1e21_V_per_m2": 8.13, "asymmetry": 0.49, "isotope": "73Ge", "quadrupole_coupling_size_MHz": 38.5, "highest_NQR_line_MHz": 6.3}}}, "structure": {"cell": {"a": 6.395, "c": 15.816}, "sites": [["Ni", "6b", 0, 0, 0], ["Ir", "12c", 0, 0, 0.1634], ["Ge", "18e", 0.3375, 0, 0.25]], "relaxed_in": "r²SCAN", "starting_structure": "a calculated one from the Alexandria database"}, "ground_state": {"method": "r²SCAN", "program": "our DFT code", "energy_above_hull_meV_per_atom": 45, "magnetic_order": "none"}, "notes_on_the_results": {"notes": ["By Löwdin's projections in our DFT code, Ir's d orbitals hold 8.09 electrons, and dxy + dx²−y² − (dxz + dyz)/2 − dz² is +0.13, with z along the axis of Vzz. These counts move charge from anions to cations, so they compare only between sites with like neighbours, and to about 0.03 electron. A positive imbalance makes Vzz more positive, but uneven p orbitals, which aren't counted, often outweigh it.", "The gradient at Ir is less sure than the known error says.", "The gradient at Ni is less sure than the known error says. In our repeats of gradients over 0.3 × 10²¹ V/m² that passed our other checks, our DFT code's and VASP's sizes differed by over a quarter at 17 of 48 sites of Ni, against 4% of the sites of most other elements.", "At Ni and Ge, a coarser mesh of k-points may change the gradient by up to a quarter, or by 0.04 × 10²¹ V/m² where it is small."]}, "run_times": {"this_property": ["Our DFT code, r²SCAN single point with electric field gradients (12 atoms, 1,024 k-points): 2.0 min on 4 vCPUs (Intel Xeon).", "Our DFT code, r²SCAN single point with electric field gradients on a coarser k-mesh as a check (12 atoms, 8×8×8 k-mesh): 28 s on 4 vCPUs (Intel Xeon).", "Our DFT code, r²SCAN single point (12 atoms, 8×8×8 k-mesh): 29 s on 4 vCPUs (AMD EPYC).", "Together these used 12 vCPU-minutes."]}}